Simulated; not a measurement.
{"formula": "Zr2NiP", "space_group": "P2_1/m", "property": "relaxed structure and formation energy", "method": {"name": "r²SCAN", "program": "dft", "known_error": "On compounds other than oxides and halides in our tests, it missed measured formation enthalpies by 0.06 eV per atom and volumes by 1.6% on average. Its competing phases and elements may have used any of our builds. Put on one zero, their energies agreed within 0.13 meV per atom in nine of ten, but about one magnetic run in fifty ended in another state."}, "notes": ["A learned potential took the relaxation's first steps, and DFT finished it. No distortion of lower symmetry was looked for, except any that an order of spins or orbitals brings, so the crystal may be unstable against one.", "The hull is built from a list of measured and predicted phases of these elements, in the same method. Most of those were relaxed by a learned potential and then loosely by DFT, which in a few left the potential's cell as it was.", "In our tests the cohesive energies of 22 transition metals missed by 0.4 eV per atom on average, and a compound carries its elements' errors in proportion.", "The states at the Fermi level are averaged over about 0.1 eV.", "A label such as Zr1 counts that element's sites, in the structure's order.", "The formation energy is relative to ω-Zr (lower in r²SCAN than its usual form), ferromagnetic fcc Ni and black P (measured enthalpies usually start from red P or else from white P, which lies higher).", "Our list of phases has no other structure of this formula, so none was compared."], "values": {"formation_energy_eV_per_atom": -1.082, "energy_above_hull_meV_per_atom": 0, "cohesive_energy_eV_per_atom": 5.94, "band_gap_eV": 0.0, "states_at_fermi_level_per_eV_per_atom": 0.59, "unenhanced_sommerfeld_coefficient_mJ_per_K2_per_mol_of_atoms": 1.4, "density_g_per_cm3": 6.77, "volume_Å3_per_atom": 16.7, "magnetic_order": "none", "dimensions_of_bonding": 3, "is_polar": false, "nearest_neighbours_Å": {"Ni–P": 2.3, "Zr–Ni": 2.66, "Zr–P": 2.71}, "neighbours": {"Zr1": "4 P (2 at 2.71, 1 at 2.76 and 1 at 2.82 Å), 3 Ni (2 at 2.72 and 1 at 2.88 Å) and 10 Zr at 3.33 to 3.80 Å", "Zr2": "4 Ni (2 at 2.66, 1 at 2.78 and 1 at 2.82 Å), 3 P (2 at 2.73 and 1 at 2.84 Å) and 10 Zr at 3.30 to 3.80 Å", "Ni": "2 P at 2.30 Å (104° apart) and 7 Zr at 2.66 to 2.88 Å", "P": "2 Ni at 2.30 Å (104° apart) and 7 Zr at 2.71 to 2.84 Å"}, "shortest_distances_of_other_pairs_Å": {"Ni–Ni": 3.63}, "lowest_mixture_of_other_formulas": [{"formula": "Zr2NiP2", "space_group": "P6_3/mmc", "share_of_atoms": 0.375, "formation_energy_eV_per_atom": -1.42, "structure_is_from": "the Materials Project"}, {"formula": "Zr9Ni2P4", "space_group": "P4/mbm", "share_of_atoms": 0.375, "formation_energy_eV_per_atom": -1.071, "structure_is_from": "the Materials Project"}, {"formula": "ZrNi", "space_group": "Cmcm", "share_of_atoms": 0.25, "formation_energy_eV_per_atom": -0.456, "structure_is_from": "the Materials Project"}], "energy_above_that_mixture_meV_per_atom": -34}, "structure": {"cell": {"a": 5.246, "b": 3.629, "c": 7.472, "beta": 110.1}, "sites": [["Zr", "2e", 0.2152, 0.25, 0.4245], ["Zr", "2e", 0.7203, 0.25, 0.9309], ["Ni", "2e", 0.1487, 0.25, 0.7914], ["P", "2e", 0.6436, 0.25, 0.2889]], "relaxed_in": "r²SCAN", "before_relaxation": {"source": "a calculated one from the Materials Project", "space_group": "P2_1/m", "cell": {"a": 5.244, "b": 3.632, "c": 7.467, "beta": 110.15}, "sites": [["Zr", "2e", 0.2152, 0.25, 0.4243], ["Zr", "2e", 0.7201, 0.25, 0.9308], ["Ni", "2e", 0.1486, 0.25, 0.7915], ["P", "2e", 0.6436, 0.25, 0.2889]]}}, "notes_on_the_results": {"notes": ["Through its 4 P, Zr1 shares edges with 5 Zr, and corners with 14 Zr (Zr–P–Zr 74 to 150°). Through its 3 P, Zr2 shares edges with 3 Zr, and corners with 12 Zr (Zr–P–Zr 74 to 150°). That count leaves out Ni.", "The relaxed crystal is itself among the listed phases, one from the Materials Project, and the Materials Project or the COD lists a sample in its space group.", "No lower state came from starting with parallel or opposed spins."]}, "run_times": {"relaxation_and_ground_state": ["r²SCAN single point, 9 runs (8 atoms): from 10 s (240 k-points, light settings) to 32 s (240 k-points, spin-polarised, light settings) on 4 vCPUs (AMD EPYC), summing to 2.3 min.", "r²SCAN single point, 5 runs: from 7 s (8 atoms, 672 k-points) to 14 s (16 atoms, 120 k-points, spin-polarised, light settings) on 16 vCPUs (AMD EPYC), summing to 54 s.", "r²SCAN relaxation, 2 runs (8 atoms): 13 s (270 k-points, 6 steps) and 15 s (672 k-points, 3 steps) on 16 vCPUs (AMD EPYC).", "r²SCAN single point with band energies (8 atoms, 324 k-points, bands at 481 k-points): 10 s on 16 vCPUs (AMD EPYC).", "Together these used 34 vCPU-minutes."]}}